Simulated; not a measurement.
{"formula": "MnIrO4", "space_group": "I4_1md", "property": "magnetocrystalline anisotropy and orbital moments", "method": {"name": "r²SCAN with spin–orbit coupling, by second variation with a local stand-in for r²SCAN's exchange–correlation kernel in the spins' response", "program": "dft", "known_error": "On 20 ferromagnetic metals in our tests, given their measured structures and orders, it had the measured easy direction for 15 and the anisotropy constant within a factor of two for 10, but another order can reverse its sign."}, "notes": ["These values belong to the calculated collinear order, which may well not be the real one, and another order would have others.", "The finest k-mesh has 2,744 points, with 77 empty bands and a smearing of 0.1 eV.", "An element's sites are numbered as they come in the structure.", "The remaining notes are on the crystal's structure and ground state.", "The magnetic orders were compared without spin–orbit coupling, which is strong on Ir, and can change which is lowest.", "r²SCAN+U can choose the wrong magnetic order, or give one to a crystal that really has none."], "caution": "The crystal's structure or ground state is in some doubt; see the notes after the results.", "structure": {"cell": {"a": 6.347, "c": 6.043}, "sites": [["Mn", "4a", 0, 0, 0], ["Ir", "4a", 0, 0, 0.4971], ["O", "8b", 0, 0.1949, 0.7531], ["O", "8b", 0, 0.1943, 0.2397]], "relaxed_in": "r²SCAN+U (U = 1.7 eV on Mn)", "starting_structure": "a calculated one from the Alexandria database"}, "values": {"anisotropy_constant_MJ_per_m3": null}, "ground_state": {"method": "r²SCAN+U", "program": "dft", "energy_above_hull_meV_per_atom": 16, "magnetic_order": "ferrimagnetic", "kind_of_order_is_decided_in_this_method": false}, "notes_on_the_results": {"notes": ["None of the figures below is given as a value, since it is an oxide or a halide that comes out as a metal, which is often false and then spoils the anisotropy.", "Spin–orbit coupling is added to the collinear state by second variation. In r²SCAN the spin moments within atomic spheres are Mn 2.58, Ir −0.42, O1 −0.12 μB. This calculation leaves out the U, so its moments and gap differ from the ground state's. The net spin moment gives μ₀M = 0.39 T. The magnetic atoms are taken to be those of Mn.", "The easy axis comes out as c. Spins at right angles to it, along a, cost 4.24 meV per magnetic atom more, so K = 11.16 MJ/m³, to within about 0.40 from the k-points and their smearing. Within the plane, a is easier than [110] by 0.54 meV per magnetic atom.", "Orbital moments within atomic spheres, in second variation, with the spins along c and then along a, and positive where parallel to the atom's spin: Mn 0.006 and −0.018; Ir 0.105 and 0.052; O1 0.015 and 0.007; O2 0.004 and 0.003 μB.", "The remaining notes are on the crystal's structure and ground state.", "The magnetic order is undecided, since the lowest states are too close to rank with confidence.", "The crystal comes out as a metal with its U, which suits insulators: a U favours moments, and an order of charges or orbitals that would open a gap can be missed.", "Spin–orbit coupling takes the ground state's density of states at the Fermi level from 0.31 to 0.40 per eV per atom."]}, "run_times": {"this_property": ["r²SCAN single point with force-theorem magnetic anisotropy, 2 runs (12 atoms, 7×7×7 k-mesh, spin-polarised): 37 s and 76 s (14×14×14 k-mesh for the non-self-consistent bands) on 16 vCPUs (AMD EPYC).", "pymatgen, Ewald sums of magnetic dipoles: 2 s on 4 vCPUs (AMD EPYC).", "Together these used 30 vCPU-minutes."]}}